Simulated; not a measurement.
{"material": "amorphous SiO₂/largely crystalline HfO₂ with an oxide layer of 75% Al and 25% Ac", "family": "dipole layers between amorphous silica and largely crystalline hafnia", "design": {"dopant": "Ac", "codopant": "Al", "share": 75}, "added_cations_1e14_per_cm2": {"Ac": 1.81, "Al": 5.44}, "method": "Learned potentials made this structure. NEP89 quenched the two films, and PET-MAD relaxed them, and then, with every mass set to 25 u, melted the middle of the stack at 5000 K, held it at 3200 K for 4.5 ps, cooled it to 1400 K in 9 ps and then to 100 K, and relaxed it. r²SCAN at 500 eV (PAW, Γ point, dipole correction) then relaxed it for up to 12 steps, towards 0.12 eV/Å. Atoms tagged 0 stayed where the potentials put them, and those tagged 2 moved as one body. The undoped stacks' and crystalline oxides' values were calculated beforehand in the DFT code, with the same PAW files. A threshold shift is the vacuum step of a blank, which is the same stack with a layer of HfO₂, less this stack's.", "check_against_measurements": "This method missed its check: for six elements, differences between mean shifts were 0.32 V off, where 0.25 was allowed and predicting no change gives 0.44. That supports a large change's direction, and not its size. The other quantities are unchecked. No measured shift was compared for Ac. Measured with Al alone, in other stacks: +40 mV for each 10¹⁴/cm² (Suarez-Segovia et al., IEEE Electron Device Letters), and +0.12 V for 0.56 nm of its oxide (Zheng et al., IEEE Transactions on Electron Devices, 2022).", "limits": "There is no silicon channel, gate metal or fixed charge, and the layer was put at the interface by hand. The potentials have no explicit long-range electrostatics. PET-MAD's energies favour large dipoles more than r²SCAN's do, so it probably exaggerates differences between layers. The slab's free faces can set its gap. The melt's height is fixed by an assumed volume for each oxide, which the added thickness mostly repeats.", "note": "This is one small glass. Its step scatters from glass to glass by 0.6 to 1.2 V, depending on the layer, so only the mean of many is a prediction. A state's shares are as the DFT code divides it among the atoms, and another division would give other shares.", "zero_of_the_shifts": "The blank only adds HfO₂ to HfO₂, which should shift nothing, yet its vacuum step lies 0.26 ± 0.05 V from that of the stack with no layer, for an unknown cause. So the zero of these shifts is unsure by about that much, and those from the blank were mostly more negative than the measured ones. This layer's mean shift is negative from the blank and positive from the stack with no layer, so the calculation doesn't show which way it moves a threshold.", "threshold_shift_of_all_cells_V": {"mean": -0.082, "standard_error": 0.082, "cells": 128, "mean_from_the_stack_with_no_layer": 0.183}, "r2SCAN": {"vacuum_step_hafnia_less_silica_eV": -2.142, "slab_gap_eV": 3.94, "highest_filled_state_shares": {"O": 0.95, "Si": 0.04, "Hf": 0.0, "Al": 0.01, "Ac": 0.0}, "lowest_empty_state_shares": {"O": 0.4, "Si": 0.0, "Hf": 0.6, "Al": 0.0, "Ac": 0.0}, "threshold_shift_V": 0.725, "largest_force_left_eV_per_angstrom": 0.407, "dopants": {"Ac": {"effective_coordination_number": 6.45, "oxygen_bond_angstrom": 2.582, "share_of_its_oxygens_on_Si": 0.75, "share_of_its_oxygens_on_Hf": 0.33}, "Al": {"effective_coordination_number": 4.02, "oxygen_bond_angstrom": 1.794, "share_of_its_oxygens_on_Si": 0.67, "share_of_its_oxygens_on_Hf": 0.43}}, "Si_O_Si_bridges": 39, "oxygens_on_one_Si": 18, "O_O_bonds": 0}, "structure_from_the_learned_potentials": {"cell_angstrom": [10.5, 10.5, 29.0], "elements": "O O O O O O Si O O O O O Si Si O O Si O O Si O O Si Si O O O Si O Si Si O O O O O Si O O O Si O O Si Si Si O Si Si Si Si Si O O Si Si O O O O O Si O O Si O O O O O O O Hf O Hf Hf O Hf Hf Hf O Hf O O O O O O O Hf Hf O Hf Hf O O O O Hf O O O Hf O O O O Hf O O O O O Hf O O O Hf Hf Hf O Hf O O O Hf Hf O O O O O O O O O O Hf Hf O O O Hf O Al O O Al O O O Al O O Al O Ac Al O O Ac O Al O", "tags": "11011101000011110100001111110101011001101010001011111001111110011000000121112121222212212121211121221121211211122111211112222122112212222121112211111111111111111111", "positions_angstrom": [[7.93, 2.188, 11.693], [4.619, 10.46, 13.562], [5.738, 10.232, 6.396], [5.268, 4.534, 13.43], [0.724, 2.334, 15.208], [0.023, 9.384, 17.554], [6.43, 6.566, 7.625], [4.028, 0.569, 11.044], [1.25, 0.537, 7.51], [0.655, 1.933, 5.389], [3.642, 8.702, 6.835], [6.142, 5.999, 9.146], [8.302, 1.878, 13.211], [4.936, 6.56, 10.12], [10.038, 1.345, 9.193], [6.356, 9.158, 14.906], [0.728, 7.141, 8.026], [2.183, 1.668, 9.608], [9.621, 7.134, 5.479], [8.644, 1.46, 8.364], [10.139, 5.967, 7.783], [3.02, 0.403, 5.717], [4.703, 5.341, 14.705], [1.79, 1.223, 14.867], [6.957, 9.418, 12.418], [1.092, 5.79, 14.044], [0.313, 9.244, 11.601], [0.522, 5.738, 15.584], [0.461, 9.756, 5.284], [6.835, 7.988, 11.708], [0.999, 1.764, 8.546], [4.298, 5.413, 11.087], [2.16, 6.698, 7.373], [0.912, 7.378, 9.643], [8.08, 4.717, 11.035], [4.944, 6.432, 6.91], [1.363, 0.512, 5.893], [7.744, 2.61, 9.185], [1.704, 10.456, 15.986], [7.773, 0.113, 8.138], [3.203, 0.352, 9.709], [8.379, 9.39, 5.967], [1.596, 4.082, 19.313], [7.14, 9.61, 7.024], [4.124, 10.233, 6.774], [3.674, 7.267, 7.546], [7.031, 1.068, 13.871], [10.28, 2.947, 6.374], [4.706, 4.028, 11.935], [2.114, 6.972, 13.603], [1.423, 8.41, 10.808], [7.407, 3.256, 10.642], [9.654, 1.074, 13.112], [0.056, 8.493, 7.43], [9.87, 8.713, 5.978], [6.216, 10.208, 13.663], [2.123, 7.484, 12.062], [3.644, 2.898, 12.332], [5.828, 3.42, 10.938], [9.145, 6.068, 13.236], [3.273, 1.831, 14.929], [9.252, 5.818, 6.427], [8.962, 2.128, 6.912], [5.462, 7.866, 10.929], [8.219, 6.028, 11.968], [9.746, 4.379, 5.783], [3.961, 7.389, 9.141], [6.796, 8.162, 7.688], [7.65, 5.815, 6.832], [4.055, 0.388, 8.268], [0.745, 3.134, 7.69], [2.364, 9.462, 9.969], [5.303, 6.685, 22.186], [8.724, 1.768, 16.396], [5.493, 0.541, 18.373], [8.666, 5.629, 18.241], [5.302, 2.801, 23.659], [7.022, 8.239, 19.493], [3.552, 4.097, 23.289], [1.823, 0.344, 18.112], [1.803, 2.802, 23.662], [7.054, 9.348, 23.287], [0.053, 0.318, 21.901], [7.052, 2.847, 21.705], [0.043, 6.491, 18.386], [5.305, 8.053, 23.657], [5.302, 10.493, 23.711], [3.168, 2.04, 17.746], [3.55, 2.846, 21.704], [2.089, 5.85, 18.384], [3.552, 9.347, 23.287], [8.888, 9.394, 19.621], [7.05, 4.097, 23.289], [0.138, 2.763, 19.665], [3.508, 7.346, 17.842], [5.593, 6.35, 15.666], [3.552, 0.319, 21.897], [6.793, 6.697, 12.772], [8.8, 6.683, 22.187], [0.056, 8.098, 21.7], [3.787, 9.981, 17.868], [8.855, 1.575, 20.07], [0.053, 9.345, 23.288], [5.392, 9.572, 19.807], [3.554, 5.57, 21.9], [10.297, 7.178, 15.912], [6.87, 5.065, 19.297], [1.802, 6.683, 22.185], [1.775, 9.425, 19.513], [5.238, 1.73, 20.085], [7.235, 4.272, 16.873], [8.803, 8.052, 23.658], [8.802, 10.494, 23.716], [7.082, 3.138, 19.658], [7.246, 1.719, 18.257], [7.031, 9.762, 17.904], [0.053, 2.845, 21.707], [8.859, 0.39, 18.22], [0.044, 8.184, 19.518], [3.543, 3.087, 19.501], [1.939, 8.204, 14.702], [5.304, 1.434, 22.186], [3.554, 8.096, 21.702], [1.802, 5.243, 23.712], [5.302, 5.243, 23.714], [5.573, 5.315, 17.707], [1.802, 1.433, 22.189], [8.804, 2.802, 23.662], [1.834, 5.497, 16.479], [9.064, 3.932, 19.198], [8.799, 5.243, 23.715], [7.051, 5.569, 21.899], [1.901, 7.019, 20.074], [7.056, 8.098, 21.701], [1.802, 8.052, 23.656], [7.055, 0.321, 21.899], [1.803, 10.493, 23.714], [3.699, 8.404, 19.58], [0.051, 4.097, 23.291], [5.308, 7.095, 19.979], [7.193, 6.988, 17.736], [8.704, 6.894, 19.991], [8.804, 1.435, 22.19], [0.05, 5.57, 21.901], [9.648, 2.973, 15.446], [1.937, 1.61, 20.01], [5.349, 3.323, 18.371], [4.106, 2.536, 16.258], [4.386, 4.272, 15.954], [3.852, 5.01, 18.897], [8.468, 3.165, 14.176], [0.1, 10.174, 13.029], [5.589, 1.581, 16.384], [8.19, 7.401, 11.002], [3.574, 1.139, 12.632], [3.615, 6.434, 14.098], [8.036, 7.368, 14.899], [0.503, 8.881, 15.741], [9.931, 9.311, 14.447], [0.142, 1.472, 18.138], [4.143, 8.66, 15.705], [9.87, 4.666, 16.076], [7.126, 2.493, 16.57], [1.807, 0.542, 13.358]]}, "structure_after_r2SCAN": {"cell_angstrom": [10.5, 10.5, 29.0], "elements": "O O O O O O Si O O O O O Si Si O O Si O O Si O O Si Si O O O Si O Si Si O O O O O Si O O O Si O O Si Si Si O Si Si Si Si Si O O Si Si O O O O O Si O O Si O O O O O O O Hf O Hf Hf O Hf Hf Hf O Hf O O O O O O O Hf Hf O Hf Hf O O O O Hf O O O Hf O O O O Hf O O O O O Hf O O O Hf Hf Hf O Hf O O O Hf Hf O O O O O O O O O O Hf Hf O O O Hf O Al O O Al O O O Al O O Al O Ac Al O O Ac O Al O", "tags": "11011101000011110100001111110101011001101010001011111001111110011000000121112121222212212121211121221121211211122111211112222122112212222121112211111111111111111111", "positions_angstrom": [[8.787, 2.913, 11.6], [5.304, 10.603, 13.227], [5.738, 10.232, 6.396], [5.914, 4.692, 13.291], [1.73, 2.641, 14.955], [1.028, 9.49, 17.29], [6.43, 6.566, 7.625], [4.247, 0.646, 10.864], [1.25, 0.537, 7.51], [0.655, 1.933, 5.389], [3.642, 8.702, 6.835], [6.142, 5.999, 9.146], [8.969, 2.212, 13.0], [5.029, 6.687, 10.117], [10.046, 1.317, 9.186], [7.204, 9.374, 14.395], [0.728, 7.141, 8.026], [2.188, 1.7, 9.614], [9.621, 7.134, 5.479], [8.644, 1.46, 8.364], [10.139, 5.967, 7.783], [3.02, 0.403, 5.717], [5.434, 5.592, 14.526], [2.683, 1.417, 14.683], [7.456, 9.659, 11.829], [1.751, 5.952, 13.766], [0.644, 9.322, 11.662], [1.363, 5.923, 15.351], [0.461, 9.756, 5.284], [7.195, 8.205, 11.195], [0.999, 1.764, 8.546], [4.544, 5.546, 11.162], [2.16, 6.698, 7.373], [0.968, 7.419, 9.643], [8.554, 5.081, 10.356], [4.944, 6.432, 6.91], [1.363, 0.512, 5.893], [7.844, 2.636, 9.163], [2.642, 10.669, 15.768], [7.773, 0.113, 8.138], [3.252, 0.424, 9.668], [8.379, 9.39, 5.967], [2.692, 4.258, 18.822], [7.14, 9.61, 7.024], [4.124, 10.233, 6.774], [3.674, 7.267, 7.546], [7.664, 1.308, 13.298], [10.28, 2.947, 6.374], [5.195, 4.207, 11.878], [2.788, 7.134, 13.36], [1.632, 8.454, 10.735], [7.9, 3.594, 10.465], [10.368, 1.462, 12.995], [0.056, 8.493, 7.43], [9.87, 8.713, 5.978], [6.904, 10.406, 13.179], [2.626, 7.626, 11.832], [4.2, 3.02, 12.212], [6.376, 3.696, 10.931], [9.935, 6.548, 12.308], [4.196, 1.957, 14.662], [9.252, 5.818, 6.427], [8.962, 2.128, 6.912], [5.666, 8.032, 10.791], [8.794, 6.421, 11.223], [9.746, 4.379, 5.783], [3.961, 7.389, 9.141], [6.796, 8.162, 7.688], [7.65, 5.815, 6.832], [4.055, 0.388, 8.268], [0.745, 3.134, 7.69], [2.463, 9.522, 9.849], [6.432, 6.951, 21.804], [9.787, 1.906, 16.122], [6.576, 0.793, 17.992], [9.718, 5.879, 17.779], [6.432, 3.067, 23.278], [8.152, 8.515, 19.105], [4.682, 4.363, 22.908], [2.96, 0.59, 17.846], [2.932, 3.067, 23.28], [8.183, 9.614, 22.905], [1.182, 0.584, 21.519], [8.182, 3.113, 21.323], [1.145, 6.692, 18.063], [6.435, 8.319, 23.276], [6.432, 10.759, 23.33], [4.346, 2.215, 17.443], [4.68, 3.112, 21.323], [3.16, 6.066, 18.032], [4.682, 9.613, 22.905], [9.961, 9.658, 19.32], [8.18, 4.363, 22.908], [1.218, 3.009, 19.264], [4.642, 7.501, 17.475], [6.44, 6.616, 15.311], [4.682, 0.585, 21.516], [7.455, 6.931, 12.245], [9.93, 6.949, 21.806], [1.186, 8.363, 21.319], [4.871, 10.16, 17.502], [9.938, 1.849, 19.699], [1.182, 9.611, 22.907], [6.486, 9.803, 19.424], [4.683, 5.836, 21.519], [11.001, 7.298, 15.664], [8.026, 5.358, 18.968], [2.932, 6.949, 21.803], [2.891, 9.643, 19.184], [6.335, 1.934, 19.714], [8.234, 4.585, 16.564], [9.933, 8.318, 23.277], [9.932, 10.76, 23.335], [8.199, 3.415, 19.264], [8.282, 1.994, 17.879], [8.131, 10.032, 17.556], [1.183, 3.111, 21.326], [9.898, 0.66, 17.886], [1.103, 8.408, 19.148], [4.664, 3.341, 19.162], [2.632, 8.371, 14.454], [6.433, 1.7, 21.805], [4.683, 8.362, 21.321], [2.932, 5.509, 23.331], [6.432, 5.509, 23.332], [6.604, 5.677, 17.506], [2.932, 1.699, 21.807], [9.934, 3.068, 23.28], [2.762, 5.819, 16.115], [10.177, 4.172, 18.737], [9.928, 5.509, 23.334], [8.181, 5.835, 21.518], [3.019, 7.243, 19.7], [8.186, 8.364, 21.32], [2.932, 8.317, 23.274], [8.185, 0.587, 21.518], [2.933, 10.758, 23.333], [4.811, 8.622, 19.186], [1.181, 4.363, 22.91], [6.427, 7.308, 19.576], [8.228, 7.271, 17.383], [9.818, 7.16, 19.611], [9.934, 1.7, 21.809], [1.18, 5.835, 21.52], [10.612, 3.107, 15.149], [3.041, 1.853, 19.663], [6.444, 3.669, 18.134], [5.114, 2.762, 15.889], [5.203, 4.536, 15.786], [4.906, 5.284, 18.692], [9.028, 3.294, 14.254], [0.735, 10.47, 12.942], [6.653, 1.936, 15.995], [8.422, 7.718, 10.23], [4.161, 1.281, 12.445], [4.314, 6.641, 13.857], [8.905, 7.583, 14.277], [1.283, 9.018, 15.538], [10.654, 9.618, 14.376], [1.245, 1.65, 17.811], [4.976, 8.858, 15.308], [10.805, 4.78, 15.828], [8.204, 2.821, 16.082], [2.486, 0.717, 13.199]]}, "run_times": ["melt and quench of 2 cells with the learned potential PET-MAD, 64 runs (164 atoms): 2,962 to 7,570 s each on 4 vCPUs (AMD EPYC).", "r²SCAN relaxation, 128 runs (164 atoms): 256 to 1,338 s each on 16 vCPUs (AMD EPYC, Intel Xeon).", "HSE06 single point, 4 runs (164 atoms): 573 to 1,251 s each on 16 vCPUs (AMD EPYC, Intel Xeon)."]}